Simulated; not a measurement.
{"formula": "Ti4Fe3Pt", "space_group": "P4/mmm", "property": "electric field gradients and quadrupole couplings", "method": {"name": "r²SCAN", "program": "dft", "known_error": "These runs use the DFT code's usual PAW data, as the ground state did."}, "notes": ["The gradients are for atoms at rest. Vzz is the tensor's principal value of largest size. A coupling is the size of eQVzz/h, for the isotope's tabulated quadrupole moment Q (Stone, IAEA, INDC(NDS)-0833, 2021). A site's number counts its element's sites in the structure's order.", "Spin–orbit coupling is left out, which can move the gradients at and beside Pt. In our tests it moved some heavy elements' by next to nothing, and Bi's in Bi₂Se₃ by over half.", "At Ti, Fe1, Fe2 and Fe3, a coarser mesh of k-points may change the gradient by up to a quarter, or by 0.04 × 10²¹ V/m² where it is small.", "We haven't compared a gradient at Pt with measurement, so the known error doesn't cover it.", "The gradients are those of the magnetic state, whose order, uneven filling of the orbitals or slight distortion can give a site a gradient or an asymmetry that the structure's symmetry forbids. Where it makes a site's atoms differ, the largest is given. An NQR line leaves out the hyperfine field of that order, which would split it.", "The remaining notes are on the crystal's structure and ground state.", "r²SCAN puts the magnetic metals Cr, Fe and Co too low in energy beside many of their compounds, so one that has been made can seem unstable, most of all where that element is among its competing phases.", "r²SCAN can give a metal moments that are too large, or that the real one lacks, and can choose the wrong order."], "caution": "Some of these results are doubtful; see the notes after them.", "values": {"sites": {"Ti": {"Vzz_1e21_V_per_m2": -0.05, "asymmetry": 0.35, "isotope": "49Ti", "quadrupole_coupling_size_MHz": 0.272, "highest_NQR_line_MHz": 0.058}, "Fe1": {"Vzz_1e21_V_per_m2": -0.24, "asymmetry": 0.0}, "Fe2": {"Vzz_1e21_V_per_m2": -1.98, "asymmetry": 0.0}, "Fe3": {"Vzz_1e21_V_per_m2": 2.53, "asymmetry": 0.0}, "Pt": {"Vzz_1e21_V_per_m2": 3.17, "asymmetry": 0.0, "Vzz_axis": "along c"}}}, "structure": {"cell": {"a": 4.292, "c": 6.107}, "sites": [["Ti", "4i", 0, 0.5, 0.2392], ["Fe", "1a", 0, 0, 0], ["Fe", "1b", 0, 0, 0.5], ["Fe", "1c", 0.5, 0.5, 0], ["Pt", "1d", 0.5, 0.5, 0.5]], "relaxed_in": "r²SCAN", "starting_structure": "a calculated one from the Alexandria database"}, "ground_state": {"method": "r²SCAN", "program": "dft", "energy_above_hull_meV_per_atom": 21, "magnetic_order": "ferrimagnetic"}, "notes_on_the_results": {"notes": ["At Pt, a coarser mesh of k-points changes the gradient by 6%.", "By Löwdin's projections in the DFT code, Pt's d orbitals hold 8.86 electrons, and dxy + dx²−y² − (dxz + dyz)/2 − dz² is +0.02, with z along the axis of Vzz. These counts move charge from anions to cations, so they compare only between sites with like neighbours, and to about 0.03 electron. A positive imbalance makes Vzz more positive, but uneven p orbitals, which aren't counted, often outweigh it.", "The gradient at Pt is what is left of large parts that cancel."]}, "run_times": {"this_property": ["r²SCAN single point with electric field gradients (8 atoms, 3,528 k-points, spin-polarised): 83 s on 16 vCPUs (Intel Xeon).", "r²SCAN single point with electric field gradients on a coarser k-mesh as a check (8 atoms, 1,694 k-points, spin-polarised): 85 s on 4 vCPUs (Intel Xeon).", "r²SCAN single point (8 atoms, 768 k-points, spin-polarised): 2.7 min on 4 vCPUs (Intel Xeon).", "Together these used 38 vCPU-minutes."]}}